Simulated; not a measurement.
{"formula": "Ce2O2Te", "space_group": "I4/mmm", "property": "band gap", "method": {"name": "HSE06, without phonons or spin–orbit coupling", "program": "dft", "known_error": "We have no test on such magnets, and in our tests on 44 magnetic insulators of 3d metals HSE06 missed the measured gap by 0.7 eV on average."}, "notes": ["The least direct gap is taken within one spin.", "Spin–orbit coupling, which is left out, may narrow this gap.", "In our tests on 257 tellurides, it took 0.2 eV off the gap in the median, and up to 0.6.", "HSE06 with spin–orbit coupling isn't set up here for magnets.", "Coordinates of k are in the reciprocal axes of the conventional cell.", "The remaining notes are on the crystal's structure and ground state.", "r²SCAN leaves the 4f electron of trivalent Ce at the Fermi level, which can make an insulator a metal. A partly filled 4f shell has several states in r²SCAN, and a calculation can end in one that is up to 0.1 eV per atom above the lowest.", "The ground state's two gaps alone don't show whether spin–orbit coupling has inverted the bands.", "r²SCAN can choose the wrong magnetic order, or give one to a crystal that really has none."], "caution": "The crystal's structure or ground state is in some doubt; see the notes after the results.", "structure": {"cell": {"a": 4.079, "c": 12.968}, "sites": [["Ce", "4e", 0, 0, 0.3414], ["O", "4d", 0, 0.5, 0.25], ["Te", "2a", 0, 0, 0]], "relaxed_in": "r²SCAN", "starting_structure": "a measured one from the Crystallography Open Database"}, "values": {"band_gap_eV": 2.46, "gap_type": "indirect", "valence_top_at": "Γ", "conduction_bottom_at": "zone-boundary point k = (0.5, 0.5, 0)", "least_direct_gap_eV": 2.7, "least_direct_gap_at": "Γ", "band_gap_with_spin_orbit_eV": null}, "measured": ["The measured optical gap is about 2.1 eV, at an unstated temperature, from a diffuse-reflectance Tauc plot, on a powder, taken here to be of the form with space group I4/mmm (Orr et al., Inorganic Chemistry, 2022).", "A measured optical gap includes the effect of vibrations, which usually narrow it, by as much as 1 eV in the widest gaps. The exciton's binding lowers it too, and only some calculations include that. It can lie above a calculated one where the gap is indirect or forbidden, or where it is read from a Tauc plot, which depends on the kind of transition that is assumed."], "ground_state": {"method": "r²SCAN", "program": "dft", "energy_above_hull_meV_per_atom": 0, "band_gap_eV": 0.28, "band_gap_with_spin_orbit_eV": 0.25, "magnetic_order": "ferromagnetic", "kind_of_order_is_decided_in_this_method": false}, "notes_on_the_results": {"notes": ["Both edges belong to the majority spin.", "The remaining notes are on the crystal's structure and ground state.", "A distortion to a lower symmetry strains the crystal by up to 0.6% and shifts atoms by up to 0.03 Å, which is averaged out in the structure that is given."]}, "run_times": {"this_property": ["HSE06 single point with band energies (5 atoms, 64 k-points, bands at 4 k-points, spin-polarised): 4.7 min on 16 vCPUs (AMD EPYC)."]}}